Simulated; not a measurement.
{"material": "amorphous Sc₀.₉B₀.₁O₁.₅ on GaN", "family": "amorphous insulators on GaN and silicon carbide", "design": {"channel": "GaN", "host": "Sc", "guest": "B", "share": 0.1, "nitrogen": 0}, "what": "one periodic stack of amorphous Sc₀.₉B₀.₁O₁.₅ and GaN(0001), with two interfaces", "formula": "Ga120Sc41B5H18N120O78", "method": "Quenched from the melt with the learned potential PET-MAD, and partly relaxed in r²SCAN with the channel's inner planes held. The barriers use this stack's line-up, HSE06 edges for the channel, and dielectric-dependent PBE0 edges for the vibrating glass. The channel is two mirrored halves, whose backs are capped with hydrogen and face each other across a gap.", "check_against_measurements": {"summary": "Barriers for holes were compared with 18 photoemission values from three groups, mostly of simple oxides on GaN. A change of insulator within one group's values was 0.63 eV off, against 1.03 eV for predicting no change, but among the metal oxides alone it was hardly better than predicting no change. Barriers for electrons failed the same check (1.6 eV off, no better than no change), and oxynitrides, the interface's own dipole and the other properties are unchecked.", "properties": {"barrier for holes": {"bar": "missed, with an error in a change of 0.63 eV, where 0.5 was allowed and predicting no change gives 1.03", "least_change_taken_as_resolved": "0.65 eV"}}, "failed": {"barrier for electrons": "an error in a change of 1.63 eV, against a bar of 0.50 and 1.60 for predicting no change"}}, "known_limit": "Against 12 measured cases on GaN and SiC, ten of this method's conduction edges were within about 0.8 eV, as often high as low. MgO's was about 3 eV too low, and that of an oxide of Al and Ti 1.5 eV too high. So a change in the barrier for electrons between insulators was no better than predicting none.", "caveats": ["By our own rule, a cell is partly crystallised if its cations' strongest Bragg peak is over half a perfect crystal's. Glassy ones have 0.15 to 0.4 of it, and some lie between.", "The hybrid's gaps of these glasses can miss those of real films by about 2 eV either way. Silica's is 9.9 eV against a measured 8.9 (Afanas'ev and Stesmans, 2000), and MgO's barriers on GaN are 2.3 eV for holes and 0.1 for electrons, against a measured 1.2 and 2.8 (Supardan and colleagues, 2019)."], "quench_ps": 13.8, "partly_crystallised": false, "strongest_bragg_peak_of_the_cations": 0.28, "barriers_ev": {"electrons": 2.428, "holes": 0.468}, "r2scan_gap_at_one_k_point_ev": 2.145, "largest_force_left_ev_angstrom": 0.142, "structure_from_learned_potential": {"lattice_angstrom": [[9.567, 5.524, 0.0], [-9.567, 5.524, 0.0], [0.0, 0.0, 48.063]], "sites_fractional": [["Ga", 0.0071, 0.5042, 0.5829], ["Ga", 0.1705, 0.8363, 0.5845], ["Ga", 0.0031, 0.9998, 0.5836], ["Ga", 0.1697, 0.3349, 0.5835], ["Ga", 0.3373, 0.6712, 0.5839], ["Ga", 0.3362, 0.1688, 0.5842], ["Ga", 0.5037, 0.5037, 0.5819], ["Ga", 0.6683, 0.8377, 0.5841], ["Ga", 0.5032, 0.0029, 0.5853], ["Ga", 0.6704, 0.3342, 0.5823], ["Ga", 0.84, 0.6711, 0.5818], ["Ga", 0.834, 0.168, 0.5841], ["N", 0.1723, 0.6719, 0.5701], ["N", 0.3373, 0.0024, 0.571], ["N", 0.1698, 0.1683, 0.5706], ["N", 0.3349, 0.5028, 0.5704], ["N", 0.5023, 0.8372, 0.5706], ["N", 0.5031, 0.3355, 0.5701], ["N", 0.6711, 0.6715, 0.5701], ["N", 0.8363, 0.0019, 0.5708], ["N", 0.6682, 0.1664, 0.5703], ["N", 0.8374, 0.5018, 0.5699], ["N", 0.0064, 0.8371, 0.5697], ["N", 0.0022, 0.3342, 0.5706], ["Ga", 0.1677, 0.6679, 0.5297], ["Ga", 0.334, 0.0001, 0.5303], ["Ga", 0.1672, 0.1668, 0.5299], ["Ga", 0.3331, 0.5004, 0.5296], ["Ga", 0.5002, 0.8341, 0.53], ["Ga", 0.5, 0.3331, 0.5295], ["Ga", 0.6673, 0.6678, 0.5295], ["Ga", 0.8337, 0.0001, 0.53], ["Ga", 0.6665, 0.1658, 0.5297], ["Ga", 0.8339, 0.5001, 0.5294], ["Ga", 0.0015, 0.8343, 0.5294], ["Ga", 0.0001, 0.3331, 0.5298], ["N", 0.0, 0.5, 0.5164], ["N", 0.1667, 0.8333, 0.5164], ["N", 0.0, 0.0, 0.5164], ["N", 0.1667, 0.3333, 0.5164], ["N", 0.3333, 0.6667, 0.5164], ["N", 0.3333, 0.1667, 0.5164], ["N", 0.5, 0.5, 0.5164], ["N", 0.6667, 0.8333, 0.5164], ["N", 0.5, 0.0, 0.5164], ["N", 0.6667, 0.3333, 0.5164], ["N", 0.8333, 0.6667, 0.5164], ["N", 0.8333, 0.1667, 0.5164], ["Ga", 0.0, 0.5, 0.4757], ["Ga", 0.1667, 0.8333, 0.4757], ["Ga", 0.0, 0.0, 0.4757], ["Ga", 0.1667, 0.3333, 0.4757], ["Ga", 0.3333, 0.6667, 0.4757], ["Ga", 0.3333, 0.1667, 0.4757], ["Ga", 0.5, 0.5, 0.4757], ["Ga", 0.6667, 0.8333, 0.4757], ["Ga", 0.5, 0.0, 0.4757], ["Ga", 0.6667, 0.3333, 0.4757], ["Ga", 0.8333, 0.6667, 0.4757], ["Ga", 0.8333, 0.1667, 0.4757], ["N", 0.1667, 0.6667, 0.4624], ["N", 0.3333, 1.0, 0.4624], ["N", 0.1667, 0.1667, 0.4624], ["N", 0.3333, 0.5, 0.4624], ["N", 0.5, 0.8333, 0.4624], ["N", 0.5, 0.3333, 0.4624], ["N", 0.6667, 0.6667, 0.4624], ["N", 0.8333, 1.0, 0.4624], ["N", 0.6667, 0.1667, 0.4624], ["N", 0.8333, 0.5, 0.4624], ["N", 0.0, 0.8333, 0.4624], ["N", 1.0, 0.3333, 0.4624], ["Ga", 0.1667, 0.6667, 0.4217], ["Ga", 0.3333, 1.0, 0.4217], ["Ga", 0.1667, 0.1667, 0.4217], ["Ga", 0.3333, 0.5, 0.4217], ["Ga", 0.5, 0.8333, 0.4217], ["Ga", 0.5, 0.3333, 0.4217], ["Ga", 0.6667, 0.6667, 0.4217], ["Ga", 0.8333, 1.0, 0.4217], ["Ga", 0.6667, 0.1667, 0.4217], ["Ga", 0.8333, 0.5, 0.4217], ["Ga", 0.0, 0.8333, 0.4217], ["Ga", 1.0, 0.3333, 0.4217], ["N", 0.0, 0.5, 0.4083], ["N", 0.1667, 0.8333, 0.4083], ["N", 0.0, 0.0, 0.4083], ["N", 0.1667, 0.3333, 0.4083], ["N", 0.3333, 0.6667, 0.4083], ["N", 0.3333, 0.1667, 0.4083], ["N", 0.5, 0.5, 0.4083], ["N", 0.6667, 0.8333, 0.4083], ["N", 0.5, 0.0, 0.4083], ["N", 0.6667, 0.3333, 0.4083], ["N", 0.8333, 0.6667, 0.4083], ["N", 0.8333, 0.1667, 0.4083], ["Ga", 0.0, 0.5, 0.3676], ["Ga", 0.1667, 0.8333, 0.3676], ["Ga", 0.0, 0.0, 0.3676], ["Ga", 0.1667, 0.3333, 0.3676], ["Ga", 0.3333, 0.6667, 0.3676], ["Ga", 0.3333, 0.1667, 0.3676], ["Ga", 0.5, 0.5, 0.3676], ["Ga", 0.6667, 0.8333, 0.3676], ["Ga", 0.5, 0.0, 0.3676], ["Ga", 0.6667, 0.3333, 0.3676], ["Ga", 0.8333, 0.6667, 0.3676], ["Ga", 0.8333, 0.1667, 0.3676], ["N", 0.1667, 0.6667, 0.3543], ["N", 0.3333, 1.0, 0.3543], ["N", 0.1667, 0.1667, 0.3543], ["N", 0.3333, 0.5, 0.3543], ["N", 0.5, 0.8333, 0.3543], ["N", 0.5, 0.3333, 0.3543], ["N", 0.6667, 0.6667, 0.3543], ["N", 0.8333, 1.0, 0.3543], ["N", 0.6667, 0.1667, 0.3543], ["N", 0.8333, 0.5, 0.3543], ["N", 0.0, 0.8333, 0.3543], ["N", 1.0, 0.3333, 0.3543], ["H", 0.3333, 1.0, 0.3331], ["H", 0.1667, 0.1667, 0.3331], ["H", 0.3333, 0.5, 0.3331], ["H", 0.5, 0.8333, 0.3331], ["H", 0.6667, 0.6667, 0.3331], ["H", 0.6667, 0.1667, 0.3331], ["H", 0.8333, 0.5, 0.3331], ["H", 0.0, 0.8333, 0.3331], ["H", 1.0, 0.3333, 0.3331], ["Ga", 0.0005, 0.4989, 0.0017], ["Ga", 0.1674, 0.8254, 0.9952], ["Ga", 0.001, 0.0048, 0.9964], ["Ga", 0.1742, 0.3359, 0.9988], ["Ga", 0.3333, 0.6649, 0.0006], ["Ga", 0.337, 0.1685, 0.9981], ["Ga", 0.5022, 0.4956, 0.0013], ["Ga", 0.6696, 0.835, 0.9972], ["Ga", 0.5009, 0.9998, 0.0064], ["Ga", 0.6673, 0.3367, 0.0014], ["Ga", 0.835, 0.6677, 0.0063], ["Ga", 0.8353, 0.1668, 0.9987], ["N", 0.1677, 0.6661, 0.0139], ["N", 0.3303, 0.9963, 0.0116], ["N", 0.1682, 0.1649, 0.0122], ["N", 0.3373, 0.501, 0.0141], ["N", 0.5026, 0.8327, 0.0129], ["N", 0.4995, 0.329, 0.0148], ["N", 0.6681, 0.6692, 0.0132], ["N", 0.835, 0.0004, 0.0123], ["N", 0.669, 0.1678, 0.0135], ["N", 0.835, 0.5015, 0.015], ["N", 0.0047, 0.8374, 0.0105], ["N", 0.0031, 0.3307, 0.0127], ["Ga", 0.1671, 0.6672, 0.054], ["Ga", 0.3309, 0.9997, 0.0537], ["Ga", 0.1667, 0.1667, 0.053], ["Ga", 0.333, 0.4994, 0.0542], ["Ga", 0.5005, 0.8315, 0.0544], ["Ga", 0.4991, 0.3323, 0.0545], ["Ga", 0.6654, 0.6672, 0.0545], ["Ga", 0.8341, 0.0001, 0.053], ["Ga", 0.6688, 0.168, 0.0547], ["Ga", 0.8338, 0.4993, 0.0554], ["Ga", 0.0031, 0.8366, 0.0534], ["Ga", 0.001, 0.3324, 0.0536], ["N", 0.0, 0.5, 0.0674], ["N", 0.1667, 0.8333, 0.0674], ["N", 0.0, 0.0, 0.0674], ["N", 0.1667, 0.3333, 0.0674], ["N", 0.3333, 0.6667, 0.0674], ["N", 0.3333, 0.1667, 0.0674], ["N", 0.5, 0.5, 0.0674], ["N", 0.6667, 0.8333, 0.0674], ["N", 0.5, 0.0, 0.0674], ["N", 0.6667, 0.3333, 0.0674], ["N", 0.8333, 0.6667, 0.0674], ["N", 0.8333, 0.1667, 0.0674], ["Ga", 0.0, 0.5, 0.1081], ["Ga", 0.1667, 0.8333, 0.1081], ["Ga", 0.0, 0.0, 0.1081], ["Ga", 0.1667, 0.3333, 0.1081], ["Ga", 0.3333, 0.6667, 0.1081], ["Ga", 0.3333, 0.1667, 0.1081], ["Ga", 0.5, 0.5, 0.1081], ["Ga", 0.6667, 0.8333, 0.1081], ["Ga", 0.5, 0.0, 0.1081], ["Ga", 0.6667, 0.3333, 0.1081], ["Ga", 0.8333, 0.6667, 0.1081], ["Ga", 0.8333, 0.1667, 0.1081], ["N", 0.1667, 0.6667, 0.1214], ["N", 0.3333, 1.0, 0.1214], ["N", 0.1667, 0.1667, 0.1214], ["N", 0.3333, 0.5, 0.1214], ["N", 0.5, 0.8333, 0.1214], ["N", 0.5, 0.3333, 0.1214], ["N", 0.6667, 0.6667, 0.1214], ["N", 0.8333, 1.0, 0.1214], ["N", 0.6667, 0.1667, 0.1214], ["N", 0.8333, 0.5, 0.1214], ["N", 0.0, 0.8333, 0.1214], ["N", 1.0, 0.3333, 0.1214], ["Ga", 0.1667, 0.6667, 0.1621], ["Ga", 0.3333, 1.0, 0.1621], ["Ga", 0.1667, 0.1667, 0.1621], ["Ga", 0.3333, 0.5, 0.1621], ["Ga", 0.5, 0.8333, 0.1621], ["Ga", 0.5, 0.3333, 0.1621], ["Ga", 0.6667, 0.6667, 0.1621], ["Ga", 0.8333, 1.0, 0.1621], ["Ga", 0.6667, 0.1667, 0.1621], ["Ga", 0.8333, 0.5, 0.1621], ["Ga", 0.0, 0.8333, 0.1621], ["Ga", 1.0, 0.3333, 0.1621], ["N", 0.0, 0.5, 0.1754], ["N", 0.1667, 0.8333, 0.1754], ["N", 0.0, 0.0, 0.1754], ["N", 0.1667, 0.3333, 0.1754], ["N", 0.3333, 0.6667, 0.1754], ["N", 0.3333, 0.1667, 0.1754], ["N", 0.5, 0.5, 0.1754], ["N", 0.6667, 0.8333, 0.1754], ["N", 0.5, 0.0, 0.1754], ["N", 0.6667, 0.3333, 0.1754], ["N", 0.8333, 0.6667, 0.1754], ["N", 0.8333, 0.1667, 0.1754], ["Ga", 0.0, 0.5, 0.2161], ["Ga", 0.1667, 0.8333, 0.2161], ["Ga", 0.0, 0.0, 0.2161], ["Ga", 0.1667, 0.3333, 0.2161], ["Ga", 0.3333, 0.6667, 0.2161], ["Ga", 0.3333, 0.1667, 0.2161], ["Ga", 0.5, 0.5, 0.2161], ["Ga", 0.6667, 0.8333, 0.2161], ["Ga", 0.5, 0.0, 0.2161], ["Ga", 0.6667, 0.3333, 0.2161], ["Ga", 0.8333, 0.6667, 0.2161], ["Ga", 0.8333, 0.1667, 0.2161], ["N", 0.1667, 0.6667, 0.2295], ["N", 0.3333, 1.0, 0.2295], ["N", 0.1667, 0.1667, 0.2295], ["N", 0.3333, 0.5, 0.2295], ["N", 0.5, 0.8333, 0.2295], ["N", 0.5, 0.3333, 0.2295], ["N", 0.6667, 0.6667, 0.2295], ["N", 0.8333, 1.0, 0.2295], ["N", 0.6667, 0.1667, 0.2295], ["N", 0.8333, 0.5, 0.2295], ["N", 0.0, 0.8333, 0.2295], ["N", 1.0, 0.3333, 0.2295], ["H", 0.3333, 1.0, 0.2507], ["H", 0.1667, 0.1667, 0.2507], ["H", 0.3333, 0.5, 0.2507], ["H", 0.5, 0.8333, 0.2507], ["H", 0.6667, 0.6667, 0.2507], ["H", 0.6667, 0.1667, 0.2507], ["H", 0.8333, 0.5, 0.2507], ["H", 0.0, 0.8333, 0.2507], ["H", 1.0, 0.3333, 0.2507], ["O", 0.5859, 0.5504, 0.7056], ["O", 0.0227, 0.5286, 0.6206], ["Sc", 0.9071, 0.7713, 0.8157], ["O", 0.2989, 0.1687, 0.7808], ["O", 0.9995, 0.053, 0.7329], ["Sc", 0.1716, 0.667, 0.6477], ["Sc", 0.2513, 0.5734, 0.7128], ["O", 0.7566, 0.0312, 0.8991], ["O", 0.9545, 0.9545, 0.7924], ["O", 0.7587, 0.4433, 0.7172], ["Sc", 0.8205, 0.33, 0.9401], ["O", 0.1815, 0.9608, 0.6752], ["O", 0.8098, 0.1437, 0.7854], ["O", 0.9892, 0.4051, 0.9139], ["Sc", 0.8514, 0.9387, 0.7024], ["Sc", 0.6663, 0.1425, 0.8158], ["B", 0.0346, 0.9126, 0.8594], ["Sc", 0.729, 0.4046, 0.763], ["O", 0.4382, 0.0201, 0.8754], ["O", 0.357, 0.1743, 0.6223], ["O", 0.1703, 0.3305, 0.6226], ["O", 0.6522, 0.2703, 0.9144], ["O", 0.176, 0.8453, 0.6235], ["O", 0.2147, 0.3477, 0.9609], ["O", 0.3252, 0.2723, 0.7241], ["O", 0.396, 0.5652, 0.7427], ["Sc", 0.3268, 0.4972, 0.643], ["O", 0.0921, 0.3615, 0.7211], ["Sc", 0.5241, 0.3303, 0.9375], ["O", 0.6987, 0.9619, 0.8271], ["Sc", 0.0799, 0.6486, 0.7604], ["O", 0.9959, 0.1169, 0.6783], ["Sc", 0.2549, 0.863, 0.7061], ["O", 0.5153, 0.2001, 0.6682], ["Sc", 0.8526, 0.4997, 0.6417], ["O", 0.6501, 0.8265, 0.6225], ["Sc", 0.906, 0.3876, 0.7087], ["O", 0.2439, 0.6838, 0.7792], ["O", 0.7962, 0.1936, 0.7253], ["Sc", 0.1329, 0.2113, 0.7096], ["O", 0.0944, 0.2574, 0.9065], ["Sc", 0.1905, 0.2158, 0.8699], ["O", 0.4492, 0.0699, 0.8156], ["Sc", 0.1257, 0.1502, 0.8061], ["Sc", 0.343, 0.0168, 0.6481], ["Sc", 0.1838, 0.1828, 0.9388], ["O", 0.1852, 0.8928, 0.7444], ["O", 0.5071, 0.4866, 0.9122], ["O", 0.6057, 0.7714, 0.7747], ["O", 0.8428, 0.3479, 0.6685], ["O", 0.7472, 0.1833, 0.8537], ["Sc", 0.3355, 0.3693, 0.7618], ["O", 0.3617, 0.4037, 0.8703], ["O", 0.3381, 0.6703, 0.623], ["Sc", 0.4566, 0.2575, 0.8093], ["Sc", 0.955, 0.2642, 0.7586], ["O", 0.852, 0.6828, 0.6202], ["O", 0.8338, 0.1642, 0.6228], ["O", 0.4079, 0.4062, 0.6725], ["O", 0.5112, 0.0057, 0.6246], ["Sc", 0.3053, 0.0021, 0.8485], ["O", 0.3268, 0.6493, 0.9626], ["O", 0.9678, 0.7228, 0.7797], ["O", 0.8161, 0.1654, 0.9601], ["O", 0.5393, 0.2594, 0.7505], ["Sc", 0.3875, 0.5292, 0.9418], ["Sc", 0.5014, 0.2727, 0.7103], ["B", 0.5053, 0.5371, 0.6831], ["Sc", 0.4243, 0.7649, 0.7622], ["O", 0.6743, 0.875, 0.7219], ["O", 0.4776, 0.4487, 0.7961], ["O", 0.6398, 0.0076, 0.6748], ["O", 0.0067, 0.001, 0.6223], ["O", 0.1631, 0.7841, 0.9588], ["O", 0.6673, 0.5551, 0.7655], ["Sc", 0.8362, 0.0502, 0.8577], ["Sc", 0.8143, 0.0072, 0.9382], ["O", 0.1396, 0.2901, 0.7774], ["O", 0.5132, 0.4852, 0.964], ["O", 0.9315, 0.4342, 0.7592], ["O", 0.0875, 0.8495, 0.841], ["O", 0.0012, 0.034, 0.9576], ["Sc", 0.1489, 0.6147, 0.9422], ["Sc", 0.626, 0.6832, 0.74], ["O", 0.099, 0.6231, 0.7178], ["O", 0.8347, 0.8034, 0.6706], ["O", 0.6796, 0.8509, 0.9597], ["O", 0.9828, 0.4873, 0.9641], ["Sc", 0.39, 0.0558, 0.7589], ["O", 0.8509, 0.7708, 0.7261], ["Sc", 0.808, 0.6202, 0.6958], ["O", 0.2171, 0.5367, 0.6712], ["Sc", 0.6892, 0.6848, 0.6404], ["O", 0.9012, 0.8842, 0.8538], ["O", 0.9875, 0.6615, 0.6676], ["O", 0.3787, 0.7853, 0.7209], ["B", 0.1021, 0.3865, 0.911], ["O", 0.3353, 0.8383, 0.6667], ["O", 0.2302, 0.5082, 0.9151], ["Sc", 0.7571, 0.9445, 0.791], ["Sc", 0.6304, 0.1209, 0.8876], ["Sc", 0.517, 0.3441, 0.6421], ["O", 0.6914, 0.5159, 0.6609], ["O", 0.036, 0.1715, 0.8416], ["Sc", 0.6881, 0.1746, 0.6501], ["O", 0.6803, 0.3551, 0.9642], ["O", 0.4293, 0.0569, 0.7159], ["O", 0.6792, 0.3331, 0.6211], ["O", 0.7068, 0.6314, 0.813], ["B", 0.6179, 0.5516, 0.7929], ["Sc", 0.0184, 0.8521, 0.6487], ["Sc", 0.5137, 0.8479, 0.6499], ["O", 0.6679, 0.3205, 0.8015], ["B", 0.4078, 0.3892, 0.8948], ["O", 0.3483, 0.1793, 0.9599], ["Sc", 0.6035, 0.0132, 0.7199], ["Sc", 0.9991, 0.162, 0.6392], ["O", 0.2851, 0.1732, 0.8355], ["Sc", 0.0067, 0.889, 0.7543], ["O", 0.5157, 0.6518, 0.6684], ["O", 0.5204, 0.9792, 0.7614], ["O", 0.1287, 0.0068, 0.8777], ["O", 0.3395, 0.2525, 0.9077], ["O", 0.5055, 0.5073, 0.6205]]}, "structure_after_r2scan": {"lattice_angstrom": [[9.567, 5.524, 0.0], [-9.567, 5.524, 0.0], [0.0, 0.0, 48.063]], "sites_fractional": [["Ga", 0.003, 0.5018, 0.5832], ["Ga", 0.1669, 0.834, 0.5847], ["Ga", 0.9996, 0.9978, 0.5839], ["Ga", 0.1657, 0.3319, 0.584], ["Ga", 0.3335, 0.6682, 0.5843], ["Ga", 0.3326, 0.1659, 0.5842], ["Ga", 0.4997, 0.5011, 0.5822], ["Ga", 0.6646, 0.8353, 0.5846], ["Ga", 0.4995, 0.0002, 0.5856], ["Ga", 0.6671, 0.3321, 0.5826], ["Ga", 0.8362, 0.6687, 0.5823], ["Ga", 0.8305, 0.1658, 0.5845], ["N", 0.169, 0.6695, 0.5704], ["N", 0.3342, 0.9998, 0.5711], ["N", 0.1664, 0.1661, 0.5707], ["N", 0.3311, 0.5001, 0.5706], ["N", 0.4987, 0.8346, 0.5709], ["N", 0.5001, 0.3335, 0.5702], ["N", 0.6675, 0.6693, 0.5704], ["N", 0.8328, 0.9998, 0.571], ["N", 0.6649, 0.1642, 0.5706], ["N", 0.8342, 0.4999, 0.5701], ["N", 0.0028, 0.8349, 0.57], ["N", 0.999, 0.3321, 0.5708], ["Ga", 0.1674, 0.6676, 0.53], ["Ga", 0.3337, 0.9998, 0.5304], ["Ga", 0.1668, 0.1666, 0.5301], ["Ga", 0.3325, 0.5001, 0.5299], ["Ga", 0.4998, 0.8338, 0.5303], ["Ga", 0.4998, 0.333, 0.5297], ["Ga", 0.667, 0.6676, 0.5298], ["Ga", 0.8332, 0.9999, 0.5303], ["Ga", 0.6662, 0.1656, 0.53], ["Ga", 0.8336, 0.5, 0.5296], ["Ga", 0.0011, 0.8341, 0.5297], ["Ga", 0.9997, 0.3329, 0.5301], ["N", 0.0, 0.5, 0.5164], ["N", 0.1667, 0.8333, 0.5164], ["N", 0.0, 0.0, 0.5164], ["N", 0.1667, 0.3333, 0.5164], ["N", 0.3333, 0.6667, 0.5164], ["N", 0.3333, 0.1667, 0.5164], ["N", 0.5, 0.5, 0.5164], ["N", 0.6667, 0.8333, 0.5164], ["N", 0.5, 0.0, 0.5164], ["N", 0.6667, 0.3333, 0.5164], ["N", 0.8333, 0.6667, 0.5164], ["N", 0.8333, 0.1667, 0.5164], ["Ga", 0.0, 0.5, 0.4757], ["Ga", 0.1667, 0.8333, 0.4757], ["Ga", 0.0, 0.0, 0.4757], ["Ga", 0.1667, 0.3333, 0.4757], ["Ga", 0.3333, 0.6667, 0.4757], ["Ga", 0.3333, 0.1667, 0.4757], ["Ga", 0.5, 0.5, 0.4757], ["Ga", 0.6667, 0.8333, 0.4757], ["Ga", 0.5, 0.0, 0.4757], ["Ga", 0.6667, 0.3333, 0.4757], ["Ga", 0.8333, 0.6667, 0.4757], ["Ga", 0.8333, 0.1667, 0.4757], ["N", 0.1667, 0.6667, 0.4624], ["N", 0.3333, 1.0, 0.4624], ["N", 0.1667, 0.1667, 0.4624], ["N", 0.3333, 0.5, 0.4624], ["N", 0.5, 0.8333, 0.4624], ["N", 0.5, 0.3333, 0.4624], ["N", 0.6667, 0.6667, 0.4624], ["N", 0.8333, 1.0, 0.4624], ["N", 0.6667, 0.1667, 0.4624], ["N", 0.8333, 0.5, 0.4624], ["N", 0.0, 0.8333, 0.4624], ["N", 1.0, 0.3333, 0.4624], ["Ga", 0.1667, 0.6667, 0.4217], ["Ga", 0.3333, 1.0, 0.4217], ["Ga", 0.1667, 0.1667, 0.4217], ["Ga", 0.3333, 0.5, 0.4217], ["Ga", 0.5, 0.8333, 0.4217], ["Ga", 0.5, 0.3333, 0.4217], ["Ga", 0.6667, 0.6667, 0.4217], ["Ga", 0.8333, 1.0, 0.4217], ["Ga", 0.6667, 0.1667, 0.4217], ["Ga", 0.8333, 0.5, 0.4217], ["Ga", 0.0, 0.8333, 0.4217], ["Ga", 1.0, 0.3333, 0.4217], ["N", 0.0, 0.5, 0.4083], ["N", 0.1667, 0.8333, 0.4083], ["N", 0.0, 0.0, 0.4083], ["N", 0.1667, 0.3333, 0.4083], ["N", 0.3333, 0.6667, 0.4083], ["N", 0.3333, 0.1667, 0.4083], ["N", 0.5, 0.5, 0.4083], ["N", 0.6667, 0.8333, 0.4083], ["N", 0.5, 0.0, 0.4083], ["N", 0.6667, 0.3333, 0.4083], ["N", 0.8333, 0.6667, 0.4083], ["N", 0.8333, 0.1667, 0.4083], ["Ga", 0.0, 0.5, 0.3676], ["Ga", 0.1667, 0.8333, 0.3676], ["Ga", 0.0, 0.0, 0.3676], ["Ga", 0.1667, 0.3333, 0.3676], ["Ga", 0.3333, 0.6667, 0.3676], ["Ga", 0.3333, 0.1667, 0.3676], ["Ga", 0.5, 0.5, 0.3676], ["Ga", 0.6667, 0.8333, 0.3676], ["Ga", 0.5, 0.0, 0.3676], ["Ga", 0.6667, 0.3333, 0.3676], ["Ga", 0.8333, 0.6667, 0.3676], ["Ga", 0.8333, 0.1667, 0.3676], ["N", 0.1667, 0.6667, 0.3543], ["N", 0.3333, 1.0, 0.3543], ["N", 0.1667, 0.1667, 0.3543], ["N", 0.3333, 0.5, 0.3543], ["N", 0.5, 0.8333, 0.3543], ["N", 0.5, 0.3333, 0.3543], ["N", 0.6667, 0.6667, 0.3543], ["N", 0.8333, 1.0, 0.3543], ["N", 0.6667, 0.1667, 0.3543], ["N", 0.8333, 0.5, 0.3543], ["N", 0.0, 0.8333, 0.3543], ["N", 1.0, 0.3333, 0.3543], ["H", 0.3333, 1.0, 0.3331], ["H", 0.1667, 0.1667, 0.3331], ["H", 0.3333, 0.5, 0.3331], ["H", 0.5, 0.8333, 0.3331], ["H", 0.6667, 0.6667, 0.3331], ["H", 0.6667, 0.1667, 0.3331], ["H", 0.8333, 0.5, 0.3331], ["H", 0.0, 0.8333, 0.3331], ["H", 1.0, 0.3333, 0.3331], ["Ga", 0.9998, 0.4995, 0.0014], ["Ga", 0.1656, 0.8259, 0.9955], ["Ga", 0.9993, 0.0054, 0.9966], ["Ga", 0.1733, 0.3362, 0.9985], ["Ga", 0.3314, 0.6654, 0.0004], ["Ga", 0.3354, 0.1691, 0.998], ["Ga", 0.5007, 0.4964, 0.0009], ["Ga", 0.6686, 0.8359, 0.9974], ["Ga", 0.5002, 0.0005, 0.006], ["Ga", 0.6657, 0.3377, 0.0012], ["Ga", 0.8342, 0.6676, 0.0059], ["Ga", 0.8342, 0.168, 0.9986], ["N", 0.1664, 0.6664, 0.014], ["N", 0.3299, 0.9972, 0.0116], ["N", 0.1672, 0.1656, 0.0123], ["N", 0.3361, 0.5017, 0.014], ["N", 0.5012, 0.8332, 0.013], ["N", 0.4981, 0.33, 0.0147], ["N", 0.6675, 0.6695, 0.0131], ["N", 0.8338, 0.0017, 0.0125], ["N", 0.668, 0.1689, 0.0134], ["N", 0.8342, 0.5018, 0.015], ["N", 0.003, 0.8379, 0.0109], ["N", 0.0025, 0.3315, 0.0127], ["Ga", 0.1669, 0.6671, 0.0538], ["Ga", 0.3308, 0.9998, 0.0535], ["Ga", 0.1666, 0.1669, 0.0529], ["Ga", 0.3328, 0.4995, 0.0539], ["Ga", 0.5002, 0.8316, 0.0542], ["Ga", 0.4989, 0.3324, 0.0543], ["Ga", 0.6653, 0.6672, 0.0542], ["Ga", 0.834, 0.0004, 0.053], ["Ga", 0.6686, 0.1682, 0.0545], ["Ga", 0.8338, 0.4995, 0.0552], ["Ga", 0.0027, 0.8365, 0.0532], ["Ga", 0.0011, 0.3326, 0.0534], ["N", 0.0, 0.5, 0.0674], ["N", 0.1667, 0.8333, 0.0674], ["N", 0.0, 0.0, 0.0674], ["N", 0.1667, 0.3333, 0.0674], ["N", 0.3333, 0.6667, 0.0674], ["N", 0.3333, 0.1667, 0.0674], ["N", 0.5, 0.5, 0.0674], ["N", 0.6667, 0.8333, 0.0674], ["N", 0.5, 0.0, 0.0674], ["N", 0.6667, 0.3333, 0.0674], ["N", 0.8333, 0.6667, 0.0674], ["N", 0.8333, 0.1667, 0.0674], ["Ga", 0.0, 0.5, 0.1081], ["Ga", 0.1667, 0.8333, 0.1081], ["Ga", 0.0, 0.0, 0.1081], ["Ga", 0.1667, 0.3333, 0.1081], ["Ga", 0.3333, 0.6667, 0.1081], ["Ga", 0.3333, 0.1667, 0.1081], ["Ga", 0.5, 0.5, 0.1081], ["Ga", 0.6667, 0.8333, 0.1081], ["Ga", 0.5, 0.0, 0.1081], ["Ga", 0.6667, 0.3333, 0.1081], ["Ga", 0.8333, 0.6667, 0.1081], ["Ga", 0.8333, 0.1667, 0.1081], ["N", 0.1667, 0.6667, 0.1214], ["N", 0.3333, 1.0, 0.1214], ["N", 0.1667, 0.1667, 0.1214], ["N", 0.3333, 0.5, 0.1214], ["N", 0.5, 0.8333, 0.1214], ["N", 0.5, 0.3333, 0.1214], ["N", 0.6667, 0.6667, 0.1214], ["N", 0.8333, 1.0, 0.1214], ["N", 0.6667, 0.1667, 0.1214], ["N", 0.8333, 0.5, 0.1214], ["N", 0.0, 0.8333, 0.1214], ["N", 1.0, 0.3333, 0.1214], ["Ga", 0.1667, 0.6667, 0.1621], ["Ga", 0.3333, 1.0, 0.1621], ["Ga", 0.1667, 0.1667, 0.1621], ["Ga", 0.3333, 0.5, 0.1621], ["Ga", 0.5, 0.8333, 0.1621], ["Ga", 0.5, 0.3333, 0.1621], ["Ga", 0.6667, 0.6667, 0.1621], ["Ga", 0.8333, 1.0, 0.1621], ["Ga", 0.6667, 0.1667, 0.1621], ["Ga", 0.8333, 0.5, 0.1621], ["Ga", 0.0, 0.8333, 0.1621], ["Ga", 1.0, 0.3333, 0.1621], ["N", 0.0, 0.5, 0.1754], ["N", 0.1667, 0.8333, 0.1754], ["N", 0.0, 0.0, 0.1754], ["N", 0.1667, 0.3333, 0.1754], ["N", 0.3333, 0.6667, 0.1754], ["N", 0.3333, 0.1667, 0.1754], ["N", 0.5, 0.5, 0.1754], ["N", 0.6667, 0.8333, 0.1754], ["N", 0.5, 0.0, 0.1754], ["N", 0.6667, 0.3333, 0.1754], ["N", 0.8333, 0.6667, 0.1754], ["N", 0.8333, 0.1667, 0.1754], ["Ga", 0.0, 0.5, 0.2161], ["Ga", 0.1667, 0.8333, 0.2161], ["Ga", 0.0, 0.0, 0.2161], ["Ga", 0.1667, 0.3333, 0.2161], ["Ga", 0.3333, 0.6667, 0.2161], ["Ga", 0.3333, 0.1667, 0.2161], ["Ga", 0.5, 0.5, 0.2161], ["Ga", 0.6667, 0.8333, 0.2161], ["Ga", 0.5, 0.0, 0.2161], ["Ga", 0.6667, 0.3333, 0.2161], ["Ga", 0.8333, 0.6667, 0.2161], ["Ga", 0.8333, 0.1667, 0.2161], ["N", 0.1667, 0.6667, 0.2295], ["N", 0.3333, 1.0, 0.2295], ["N", 0.1667, 0.1667, 0.2295], ["N", 0.3333, 0.5, 0.2295], ["N", 0.5, 0.8333, 0.2295], ["N", 0.5, 0.3333, 0.2295], ["N", 0.6667, 0.6667, 0.2295], ["N", 0.8333, 1.0, 0.2295], ["N", 0.6667, 0.1667, 0.2295], ["N", 0.8333, 0.5, 0.2295], ["N", 0.0, 0.8333, 0.2295], ["N", 1.0, 0.3333, 0.2295], ["H", 0.3333, 1.0, 0.2507], ["H", 0.1667, 0.1667, 0.2507], ["H", 0.3333, 0.5, 0.2507], ["H", 0.5, 0.8333, 0.2507], ["H", 0.6667, 0.6667, 0.2507], ["H", 0.6667, 0.1667, 0.2507], ["H", 0.8333, 0.5, 0.2507], ["H", 0.0, 0.8333, 0.2507], ["H", 1.0, 0.3333, 0.2507], ["O", 0.574, 0.5432, 0.7065], ["O", 0.0125, 0.5228, 0.6209], ["Sc", 0.8946, 0.7659, 0.818], ["O", 0.2854, 0.1606, 0.7825], ["O", 0.9742, 0.0445, 0.7348], ["Sc", 0.1618, 0.6602, 0.6479], ["Sc", 0.2348, 0.5651, 0.7144], ["O", 0.7407, 0.0315, 0.9008], ["O", 0.9386, 0.9473, 0.7947], ["O", 0.7601, 0.4509, 0.7188], ["Sc", 0.8138, 0.3309, 0.9398], ["O", 0.1703, 0.9548, 0.6749], ["O", 0.7888, 0.1276, 0.7868], ["O", 0.9817, 0.4105, 0.9135], ["Sc", 0.8317, 0.9296, 0.7032], ["Sc", 0.6432, 0.1297, 0.8167], ["B", 0.0132, 0.9137, 0.8626], ["Sc", 0.7062, 0.3945, 0.7622], ["O", 0.4104, 0.0118, 0.882], ["O", 0.3499, 0.1688, 0.6221], ["O", 0.1621, 0.325, 0.6231], ["O", 0.6432, 0.2703, 0.915], ["O", 0.1676, 0.84, 0.6235], ["O", 0.2114, 0.346, 0.9609], ["O", 0.2979, 0.259, 0.7249], ["O", 0.38, 0.5562, 0.7435], ["Sc", 0.3173, 0.4906, 0.644], ["O", 0.0701, 0.3549, 0.7226], ["Sc", 0.5178, 0.3326, 0.9371], ["O", 0.6765, 0.9521, 0.8293], ["Sc", 0.0568, 0.6376, 0.761], ["O", 0.9793, 0.1084, 0.6792], ["Sc", 0.2335, 0.8496, 0.7061], ["O", 0.5042, 0.193, 0.6679], ["Sc", 0.8435, 0.4939, 0.6427], ["O", 0.6409, 0.8203, 0.6228], ["Sc", 0.8919, 0.38, 0.7098], ["O", 0.222, 0.6674, 0.778], ["O", 0.7753, 0.1856, 0.7267], ["Sc", 0.1063, 0.2019, 0.7116], ["O", 0.0791, 0.2553, 0.9082], ["Sc", 0.1724, 0.2177, 0.8704], ["O", 0.433, 0.0654, 0.8227], ["Sc", 0.1071, 0.1427, 0.8075], ["Sc", 0.3327, 0.0097, 0.6483], ["Sc", 0.1771, 0.1789, 0.9384], ["O", 0.1637, 0.8867, 0.7441], ["O", 0.4996, 0.4896, 0.9117], ["O", 0.5877, 0.7672, 0.7752], ["O", 0.8304, 0.3415, 0.6694], ["O", 0.7233, 0.175, 0.855], ["Sc", 0.3205, 0.3605, 0.7629], ["O", 0.347, 0.4055, 0.8706], ["O", 0.3287, 0.6626, 0.6234], ["Sc", 0.4375, 0.248, 0.8118], ["Sc", 0.9324, 0.2541, 0.7603], ["O", 0.8423, 0.6768, 0.6206], ["O", 0.8261, 0.1598, 0.6231], ["O", 0.4007, 0.3972, 0.6732], ["O", 0.5028, 0.9994, 0.6248], ["Sc", 0.2864, 0.9991, 0.8533], ["O", 0.3197, 0.6498, 0.9626], ["O", 0.9563, 0.7215, 0.7823], ["O", 0.8116, 0.1672, 0.9603], ["O", 0.5184, 0.258, 0.7475], ["Sc", 0.3801, 0.5296, 0.9416], ["Sc", 0.4681, 0.2597, 0.7084], ["B", 0.4962, 0.5296, 0.6837], ["Sc", 0.4059, 0.7599, 0.7627], ["O", 0.6531, 0.8653, 0.7222], ["O", 0.4639, 0.4406, 0.7977], ["O", 0.6269, 0.0016, 0.6753], ["O", 0.9982, 0.9967, 0.6225], ["O", 0.1557, 0.7846, 0.9591], ["O", 0.6516, 0.5494, 0.7668], ["Sc", 0.8164, 0.0456, 0.8591], ["Sc", 0.8085, 0.0083, 0.9383], ["O", 0.1228, 0.2792, 0.7782], ["O", 0.5073, 0.4867, 0.9638], ["O", 0.9107, 0.4241, 0.7611], ["O", 0.0695, 0.8492, 0.8455], ["O", 0.9958, 0.0332, 0.9582], ["Sc", 0.1426, 0.6181, 0.9413], ["Sc", 0.6079, 0.6753, 0.7409], ["O", 0.0836, 0.6166, 0.7185], ["O", 0.8242, 0.7975, 0.6712], ["O", 0.6748, 0.8519, 0.9601], ["O", 0.9802, 0.4876, 0.964], ["Sc", 0.3673, 0.0539, 0.757], ["O", 0.8337, 0.7653, 0.7273], ["Sc", 0.7975, 0.6166, 0.6967], ["O", 0.208, 0.5308, 0.6722], ["Sc", 0.6801, 0.679, 0.6409], ["O", 0.8807, 0.8836, 0.8561], ["O", 0.9805, 0.6577, 0.6678], ["O", 0.3623, 0.7782, 0.7213], ["B", 0.0917, 0.3865, 0.9117], ["O", 0.3242, 0.8316, 0.6669], ["O", 0.2212, 0.506, 0.9158], ["Sc", 0.7392, 0.931, 0.7938], ["Sc", 0.6089, 0.1134, 0.8891], ["Sc", 0.5086, 0.3384, 0.6418], ["O", 0.6816, 0.5099, 0.6614], ["O", 0.0165, 0.169, 0.8427], ["Sc", 0.6778, 0.1684, 0.6506], ["O", 0.6768, 0.3598, 0.9642], ["O", 0.4061, 0.047, 0.715], ["O", 0.6719, 0.3294, 0.6213], ["O", 0.6923, 0.6316, 0.8139], ["B", 0.6031, 0.5462, 0.7941], ["Sc", 0.0082, 0.8462, 0.6489], ["Sc", 0.5032, 0.8416, 0.6503], ["O", 0.639, 0.3006, 0.8003], ["B", 0.3979, 0.3928, 0.8946], ["O", 0.3432, 0.1792, 0.96], ["Sc", 0.5838, 0.0052, 0.7204], ["Sc", 0.9896, 0.1559, 0.6399], ["O", 0.2632, 0.167, 0.8378], ["Sc", 0.987, 0.8819, 0.7557], ["O", 0.5059, 0.643, 0.6687], ["O", 0.4928, 0.9743, 0.7621], ["O", 0.1029, 0.0099, 0.8815], ["O", 0.3314, 0.2567, 0.9079], ["O", 0.4966, 0.5016, 0.6208]]}, "definitions": "The barrier for holes is the channel's valence edge less the insulator's, and that for electrons is the insulator's conduction edge less the channel's. By our own rule, the glass's valence edge passes over one filled level for every 20 anions, which in oxides usually puts it 0.2 to 0.7 eV under the highest, and with nitrogen can put it further. Its conduction edge passes over up to as many empty levels that are spread over fewer than ten atoms.", "run_times": ["r²SCAN and HSE06 on the channel's crystal (4 atoms): 11 s on 16 vCPUs (Intel Xeon).", "melt, quench and vibrations of the glass with PET-MAD, 6 runs (105 atoms): 1,580 to 1,895 s each on 4 vCPUs (AMD EPYC).", "r²SCAN relaxation of the glass in the DFT code, 6 runs (105 atoms): 182 to 604 s each on 16 vCPUs (AMD EPYC, Intel Xeon).", "levels of the glass in the DFT code, once with HSE06 and twice with dielectric-dependent PBE0, 6 runs (105 atoms): 257 to 541 s each on 16 vCPUs (AMD EPYC, Intel Xeon).", "melt and quench of the insulator on the channel with PET-MAD, 10 runs (292 atoms): 685 to 6,775 s each on 16 vCPUs (AMD EPYC, Intel Xeon).", "r²SCAN relaxation of the stack in the DFT code, 10 runs (382 atoms): 369 to 1,511 s each on 16 vCPUs (AMD EPYC, Intel Xeon)."]}